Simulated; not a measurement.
{"title": "Ligand's removal by a reducing agent's fragment, on bare Al(111): first AlMe₂Cl monomer dissociates at its bond to Cl; and in this step the two parts join again and leave", "sort": "ligand's removal by a reducing agent's fragment", "process": "Steps of this sort occur in the reducing step of a metal's deposition. These molecules and this surface are one of many combinations that were calculated for comparison, and need not be a working process.", "equation": "Cl* + AlMe₂* → AlMe₂Cl", "notation": "A star marks what is bound to the surface. Me is methyl.", "surface": "bare Al(111), carrying the product of AlMe₂Cl → AlMe₂* + Cl*. Its Al atom is bonded to two Al of the face's own", "molecules": ["AlMe₂Cl, chlorodimethylaluminium (DMAC)"], "series": [{"series": "on several surfaces: first AlMe₂Cl monomer dissociates at its bond to Cl; and in this step the two parts join again and leave", "what_changes": "the surface", "here": "bare Al(111)"}], "method": {"slab": "The slab was cut from the bulk crystal, with 4 atomic layers. The lowest 2 are held at the bulk's places. The cell has r²SCAN+rVV10's own lattice constants. For this record DFT relaxed all but the 32 held atoms of the slab's 74 (Al₆₅C₂H₆Cl), in a periodic cell of 11.28 by 11.28 Å at 120° (1.10 nm²) that is 25 Å high.", "dft": "Plane-wave PAW DFT in our DFT code, with a cutoff of 510 eV (around which the plane waves fade out), a 3×3 mesh of k-points centred on Γ, Gaussian smearing of 0.2 eV and a dipole correction. Each gas is one molecule in a box, at the same cutoff. Structures were converged on r²SCAN+rVV10's own forces, to 0.03 eV/Å unless a doubt says otherwise, by our optimiser, in which a learned potential only chooses the next point. Each energy is then a single point with a search for lower electronic states, magnetic ones included. The values in rev-vdW-DF2 and RPBE are such single points on r²SCAN+rVV10's structures, and not those methods' own minima or saddles. RPBE has no dispersion term, so can put a state that dispersion binds, as it does a large adsorbed molecule, far too high.", "search": "Paths were searched with the potential PET-MAD (PET-MAD-S 1.6, learned from r²SCAN without spin), with D3(BJ) added. From 1 choice of reacting atoms it relaxed 204 poses with the bonds half made, tried to climb from 16 of them to saddles, and drove the bonds from 20 other starts, and found 27 paths, repeats included. A second learned potential made 79 further searches for saddles. 3 of the lowest paths were then tried in DFT. The record gives one that runs downhill from the gas if there is one, and otherwise the lowest, preferring those without side reactions. A lower path, or another reaction altogether, may exist.", "zero_point_terms": "They are harmonic, from the vibrations of 14 atoms at and around the reacting bonds, with all the others held. Each is for r²SCAN+rVV10's own states, and needn't suit a method whose value is between others.", "warnings": "The optimiser's points go through the program's interface for dynamics, which can warn of a trajectory's energy whenever the search jumps to an unrelated structure. A real change of electronic state at a given structure shows against its single point, and is then listed as a doubt."}, "known_errors": ["This sort of step hasn't been checked against measurements. Where 17 of our saddles' energies from the gas were set against experiments, mostly for small molecules on silicon and metals, r²SCAN+rVV10 was off by 0.38 eV on average (70% of their mean size), and too low in 16. On the same structures the error was 0.30 eV (55%) in rev-vdW-DF2, 0.28 eV (51%) in RPBE.", "In 97 random steps of this kind, searched with one potential, a second search with twice the tries found a path more than 0.1 eV lower, or one with no barrier, in 16, where barriers averaged 0.9 eV. Three slower ones hadn't ended, and neither search can find a mechanism that wasn't among its routes.", "On our structures, mostly of non-metals, VASP's single points repeated 133 of r²SCAN+rVV10's barriers to 0.008 eV on average (1% of their mean size), and 159 reaction energies to 0.012 eV (1%). A finer k-mesh moved such values by under 0.01 eV on average (under 1%), and by 0.17 eV at most.", "Energies are electronic ones, extrapolated to no smearing, with no zero-point, thermal or entropy terms and no spin–orbit coupling. They hold for this slab and coverage, and the slab's size wasn't varied for this case."], "reacting_bonds": {"site_and_mechanism": "from neighbouring sites", "bonds_to_form": ["Al65–Cl74"], "bonds_free_to_break_or_stay": ["Al65–Al51", "Al65–Al56", "Cl74–Al62"]}, "outcome": "No barrier was found along this path. DFT followed it downhill to the reacted state. It starts 0.01 eV above the surface before the step. That took a rough scan of the bonds' lengths out of a shallow minimum, which rose by no more than 0.01 eV. The path's largest rise is from the path's end to the products apart.", "values": [{"quantity": "barrier from the path's start to its end", "definition": "No saddle was found, in r²SCAN+rVV10. The other methods didn't test that.", "eV": {"r²SCAN+rVV10": 0.0}}, {"quantity": "largest rise", "definition": "Each method's own largest rise from one state to a later one, between the reactants and the products, among the states that it calculated. In r²SCAN+rVV10 it's from the path's end to the products apart.", "eV": {"r²SCAN+rVV10": 0.92, "rev-vdW-DF2": 0.9, "RPBE": 0.09}, "agreement": "The slab's 2 methods with dispersion span 0.02 eV, or 2% of r²SCAN+rVV10's value.", "zero_point_term_to_add_eV": {"r²SCAN+rVV10": -0.02}}, {"quantity": "reaction energy", "definition": "The energy of the products apart less that of the surface before the step. It's negative where the step releases energy. The surface after was relaxed from this path's end, and may not be in its lowest form.", "eV": {"r²SCAN+rVV10": 0.47, "rev-vdW-DF2": 0.53, "RPBE": -0.23}, "agreement": "The slab's 2 methods with dispersion agree on the sign, and span 0.06 eV, or 13% of r²SCAN+rVV10's value. RPBE, without dispersion, has the opposite sign to r²SCAN+rVV10.", "zero_point_term_to_add_eV": {"r²SCAN+rVV10": 0.01}}, {"quantity": "reaction energy before anything leaves", "definition": "The energy of the path's end less that of the surface before the step.", "eV": {"r²SCAN+rVV10": -0.45, "rev-vdW-DF2": -0.37, "RPBE": -0.31}, "agreement": "The slab's 2 methods with dispersion agree on the sign, and span 0.08 eV, or 18% of r²SCAN+rVV10's value. RPBE, without dispersion, has the same sign as r²SCAN+rVV10.", "zero_point_term_to_add_eV": {"r²SCAN+rVV10": 0.03}}, {"quantity": "desorption energy of what leaves", "definition": "The energy of the products apart less that of the path's end. It includes the surface's relaxation afterwards, and no barrier to it was searched for.", "eV": {"r²SCAN+rVV10": 0.92, "rev-vdW-DF2": 0.9, "RPBE": 0.09}, "agreement": "The slab's 2 methods with dispersion agree on the sign, and span 0.02 eV, or 2% of r²SCAN+rVV10's value. RPBE, without dispersion, has the same sign as r²SCAN+rVV10.", "zero_point_term_to_add_eV": {"r²SCAN+rVV10": -0.02}}], "notes": ["A separate search over sites and conformers found no product of this equation alone that lies more than 0.05 eV below this path's."], "states": {"about": "All of these are r²SCAN+rVV10's, unless a key names another method. An atom's number is its place in the cell, and a bonded neighbour is any atom within about 1.3 times the sum of the covalent radii, which at a saddle can be a mere contact. Energies count from the surface before the step, with any arriving gas far away. Bader's charges are left out where their basins were doubtful, and on a slab with covalent bonds between like atoms, where their signs can mislead. Löwdin's are on another scale, and are too positive by the electrons that their orbitals miss, as their mean shows. Where a molecule has no bound empty level, its LUMO is a state of its box. The dipole is the whole cell's, and is positive where its positive end is on top.", "in_order": [{"state": "the surface before the step", "is": "a minimum", "energy_eV": 0.0, "lengths_Å": {"Al65–Cl74": 4.02, "Al65–Al51": 2.73, "Al65–Al56": 2.8, "Cl74–Al62": 2.2}, "bonded_neighbours_Å": {"Al51": "10 Al at 2.73 to 2.88", "Al56": "10 Al at 2.80 to 2.88", "Al62": "Cl74 2.20, 9 Al at 2.83 to 3.12", "Al65": "C66 1.97, C70 1.97, Al51 2.73, Al56 2.80, Al52 3.06", "Cl74": "Al62 2.20"}, "loewdin_charges_e": {"Al51": -0.06, "Al56": -0.03, "Al62": 0.27, "Al65": 0.77, "Cl74": -0.33, "mean of all atoms": 0.05}, "work_function_eV": 4.5, "dipole_e_Å": -0.24}, {"state": "the path's start", "is": "a minimum", "energy_eV": 0.01, "lengths_Å": {"Al65–Cl74": 3.94, "Al65–Al51": 2.71, "Al65–Al56": 2.95, "Cl74–Al62": 2.2}}, {"state": "the path's end", "is": "a minimum", "energy_eV": -0.45, "lengths_Å": {"Al65–Cl74": 2.29, "Al65–Al51": 2.92, "Al65–Al56": 4.65, "Cl74–Al62": 2.44}, "bonded_neighbours_Å": {"Al51": "10 Al at 2.81 to 2.92", "Al56": "9 Al at 2.80 to 2.83", "Al62": "Cl74 2.44, 9 Al at 2.82 to 2.99", "Al65": "C70 1.97, C66 1.97, Cl74 2.29, Al51 2.92, Al63 2.93", "Cl74": "Al65 2.29, Al62 2.44"}, "loewdin_charges_e": {"Al51": 0.01, "Al56": 0.06, "Al62": 0.19, "Al65": 0.84, "Cl74": -0.21, "mean of all atoms": 0.05}, "work_function_eV": 4.26, "dipole_e_Å": -0.09, "other_bonds_since_the_reactants": "Al63–Al65 formed, and Al52–Al65 parted"}, {"state": "the surface after the step", "is": "a minimum", "bonded_neighbours_Å": {"Al51": "9 Al at 2.82 to 2.83", "Al56": "9 Al at 2.82 to 2.83", "Al62": "9 Al at 2.82 to 2.83"}, "loewdin_charges_e": {"Al51": 0.05, "Al56": 0.05, "Al62": 0.05, "mean of all atoms": 0.05}, "work_function_eV": 4.14, "dipole_e_Å": 0.0}, {"state": "the leaving gas", "is": "a molecule of AlC₂H₆Cl", "lengths_Å": {"Al65–Cl74": 2.11}, "bonded_neighbours_Å": {"Al65": "C66 1.94, C70 1.94, Cl74 2.11", "Cl74": "Al65 2.11"}, "bader_charges_e": {"Al65": 2.36, "Cl74": -0.85}, "loewdin_charges_e": {"Al65": 1.16, "Cl74": -0.33, "mean of all atoms": 0.03}, "homo_lumo_gap_eV": {"r²SCAN+rVV10": 5.82}}]}, "structures": {"about": "Positions in Å of the reacting groups and the atoms that hold them, with the vacuum along +z. The slab is periodic in its plane, so two bonded atoms may be printed a cell apart. The minima and saddles are r²SCAN+rVV10's.", "the path's start": "Al51 2.83 1.58 12.87; Al52 1.41 4.10 12.90; Al56 4.23 4.10 12.92; Al62 1.40 -0.84 13.28; Al63 0.00 1.63 12.84; Al65 2.79 2.93 15.22; C66 4.42 2.91 16.32; H67 4.50 3.86 16.87; H68 5.37 2.75 15.80; H69 4.31 2.11 17.06; C70 1.12 3.20 16.23; H71 1.24 2.66 17.18; H72 0.21 2.83 15.75; H73 0.97 4.26 16.47; Cl74 1.45 -0.76 15.48", "the path's end": "Al51 2.82 1.65 12.91; Al52 1.41 4.09 12.90; Al56 4.23 4.07 12.88; Al62 1.41 -0.85 13.12; Al63 0.01 1.65 12.91; Al65 1.43 1.40 15.46; C66 3.12 1.98 16.27; H67 3.32 3.04 16.11; H68 4.00 1.42 15.92; H69 3.03 1.82 17.35; C70 -0.25 2.02 16.27; H71 -0.18 1.81 17.34; H72 -1.15 1.53 15.90; H73 -0.39 3.10 16.15; Cl74 1.40 -0.89 15.56"}, "run_times": ["search for the lowest product with the learned potential PET-MAD and D3(BJ), 2 runs (74 atoms): 132 to 313 s each on 16 vCPUs (AMD EPYC).", "first guesses at the step's saddles with the learned potential PET-MAD and D3(BJ), 2 runs (74 atoms): 200 to 434 s each on 16 vCPUs (AMD EPYC, Intel Xeon).", "relaxations with a learned potential, and not DFT, 2 runs (64 to 74 atoms): 5 to 39 s each on one shared H100.", "checks of the proposed structures with the learned potential PET-MAD and D3(BJ), 2 runs (74 atoms): 13 to 59 s each on 8 vCPUs (AMD EPYC).", "r²SCAN+rVV10 relaxation in our DFT code, with the learned potential PET-MAD choosing the steps, 10 runs (64 to 74 atoms): 28 to 201 s each on 16 vCPUs (AMD EPYC, Intel Xeon).", "r²SCAN+rVV10 single point in our DFT code, with a search for lower electronic states, 12 runs (64 to 74 atoms): 92 to 413 s each on 16 vCPUs (AMD EPYC, AMD EPYC 9755, Intel Xeon, Intel Xeon 6975P-C, Intel Xeon Platinum 8259CL, Intel Xeon Platinum 8488C).", "r²SCAN+rVV10 relaxation of a molecule in our DFT code, with the learned potential PET-MAD choosing the steps, 3 runs (10 atoms): 19 to 35 s each on 8 vCPUs (AMD EPYC, Intel Xeon).", "r²SCAN+rVV10 single point of a molecule in our DFT code, with a search for lower electronic states, 3 runs (10 atoms): 20 to 44 s each on 8 vCPUs (AMD EPYC, AMD EPYC 9755).", "search for the step's paths with the learned potential PET-MAD and D3(BJ) (74 atoms): 754 s on 16 vCPUs (Intel Xeon).", "searches for saddles and their ends with a learned potential, and not DFT, 2 runs (74 atoms): 4 to 5 s each on one shared H100.", "r²SCAN+rVV10 search for saddles and their ends in our DFT code, with the learned potential PET-MAD choosing the steps (74 atoms): 1,658 s on 16 vCPUs (Intel Xeon).", "rev-vdW-DF2 single point of a molecule in our DFT code, with a search for lower electronic states (10 atoms): 28 s on 8 vCPUs (AMD EPYC 9755).", "RPBE single point of a molecule in our DFT code, with a search for lower electronic states (10 atoms): 14 s on 8 vCPUs (AMD EPYC 9755).", "rev-vdW-DF2 single point in our DFT code, with a search for lower electronic states (74 atoms): 144 s on 16 vCPUs (AMD EPYC 9755).", "RPBE single point in our DFT code, with a search for lower electronic states (74 atoms): 72 s on 16 vCPUs (AMD EPYC).", "rev-vdW-DF2 single points on 2 structures in our DFT code, with a search for lower electronic states (74 atoms): 230 s on 16 vCPUs (Intel Xeon 6975P-C).", "RPBE single points on 2 structures in our DFT code, with a search for lower electronic states (74 atoms): 219 s on 16 vCPUs (AMD EPYC 9755).", "r²SCAN+rVV10 force constants by finite differences in our DFT code, 3 runs (64 to 74 atoms): 169 to 1,345 s each on 16 vCPUs (AMD EPYC, AMD EPYC 9755).", "r²SCAN+rVV10 force constants by finite differences in our DFT code (10 atoms): 349 s on 8 vCPUs (AMD EPYC 9755)."]}